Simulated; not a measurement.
{"formula": "Zr2VPd", "space_group": "P4/mmm", "property": "magnetic ground state among collinear orders", "method": {"name": "r²SCAN", "program": "dft", "known_error": "On metals of V to Ni other than oxides and halides in our tests, it told rightly whether a magnet has a net moment or is an antiferromagnet in 82 of 96, made strong magnets' net moments 14% too large on average, and gave moments to 13 of 22 that have no magnetic order. Its competing phases and elements may have used any of our builds. Put on one zero, their energies agreed within 0.13 meV per atom in nine of ten, but about one magnetic run in fifty ended in another state."}, "notes": ["The moments are spins alone, and a site's is that within a sphere whose radius is about 0.4 of its atom's shortest bond.", "Plain r²SCAN's moments in the antiferromagnetic metals that we tested were about right where the measured ones are large, but 1 to 2 μB too high where those are about 2 μB or less. Plain r²SCAN also gives moments, small or large, to many metals that have no magnetic order."], "caution": "Some of these results are doubtful; see the notes after them.", "values": {"magnetic_order": "antiferromagnetic", "kind_of_order_is_decided_in_this_method": true, "net_moment_μB_per_formula_unit": 0.0, "site_moments_μB": {"Zr": [0.12, -0.12], "V": [1.87, -1.87]}, "list_of_orders": [{"order": "the ground state's order (spins opposed in none of the V–V pairs at 3.36 Å and all at 6.59 Å)", "energy_meV_per_magnetic_atom": -15.2}, {"order": "parallel spins", "energy_meV_per_magnetic_atom": 0}, {"order": "spins opposed in half of the V–V pairs at 3.36 Å and all at 6.59 Å", "energy_meV_per_magnetic_atom": 16.2}, {"order": "spins opposed in half of the V–V pairs at 3.36 Å and none at 6.59 Å", "energy_meV_per_magnetic_atom": 26}, {"order": "spins opposed in all of the V–V pairs at 3.36 Å and all at 6.59 Å", "energy_meV_per_magnetic_atom": 32}]}, "structure": {"cell": {"a": 3.347, "c": 6.627}, "sites": [["Zr", "2g", 0, 0, 0.2463], ["V", "1c", 0.5, 0.5, 0], ["Pd", "1d", 0.5, 0.5, 0.5]], "relaxed_in": "r²SCAN", "starting_structure": "a calculated one from the Alexandria database"}, "ground_state": {"method": "r²SCAN", "program": "dft", "energy_above_hull_meV_per_atom": 17}, "notes_on_the_results": {"notes": ["By their coarse meshes of k-points, the list's energies can be several meV off.", "Spins are parallel out to 4.73 Å, and opposed in all of the V–V pairs at 6.63 Å and in none at 6.69 Å. The spins form alternating (001) layers, 6.6 Å apart.", "This is the lowest state found from seven collinear starts. The list's distances and energies, per V, are from rougher runs with fewer k-points, on the structure relaxed from parallel spins. With the two compared states relaxed and with the full k-points, this state lies 18.4 meV per V below parallel spins. The list leaves out further states, from +33 up."]}}